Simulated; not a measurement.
{"formula": "Tl3NbSe2S2", "space_group": "Fmm2", "property": "Bader charges", "method": {"name": "r²SCAN+rVV10, with Bader's analysis of the density", "program": "our DFT code", "known_error": "In our tests on over 100 crystals, our DFT code's and VASP's mean charges of an element differed by 0.01 e in the median, and by about 0.3 e at most, in perchlorates, where our DFT code's match a calculation with all the electrons."}, "notes": ["A Bader charge is not an oxidation state: in a salt it's usually smaller, and in an alloy it also counts how the atoms share the space.", "Our own script averages the atoms' charges, and gives any maximum of the density on a bond between two like atoms of a non-metal or metalloid to those atoms.", "The values leave out spin–orbit coupling.", "The remaining notes are on the crystal's structure and ground state.", "The gap in r²SCAN+rVV10 is typically 20 to 30% too narrow, by our tests.", "With spin–orbit coupling a gap in r²SCAN+rVV10 is usually too narrow, so it needn't be nearer the real one than the gap without."], "structure": {"cell": {"a": 10.596, "b": 11.299, "c": 7.79}, "sites": [["Tl", "4a", 0, 0, 0], ["Tl", "8b", 0.25, 0.25, 0.054], ["Nb", "4a", 0, 0, 0.5083], ["Se", "8c", 0, 0.1781, 0.3354], ["S", "8d", 0.1723, 0, 0.681]], "relaxed_in": "r²SCAN+rVV10", "starting_structure": "a calculated one, made by putting other elements into a structure from the Materials Project or the Crystallography Open Database and relaxing it with the learned potential PET-OMat"}, "values": {"mean_charges_e": {"Tl": 0.59, "Nb": 1.79, "Se": -0.87, "S": -0.91}, "mean_basin_volumes_Å3": {"Tl": 29.8, "Nb": 14.9, "Se": 33.8, "S": 30.6}}, "ground_state": {"method": "r²SCAN+rVV10", "program": "our DFT code", "energy_above_hull_meV_per_atom": 13, "magnetic_order": "none"}, "run_times": {"this_property": ["Our DFT code, r²SCAN+rVV10 single point with Bader charges (8 atoms, 192 k-points): 73 s on 4 vCPUs (Intel Xeon)."]}}